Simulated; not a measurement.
{"formula": "KCaAsI6", "space_group": "P312", "property": "effective masses", "method": {"name": "r²SCAN+rVV10 without spin–orbit coupling or phonons, as the bare bands' conductivity masses, averaged over each edge's carriers at 300 K", "program": "The DFT code and BoltzTraP2 26.3.1", "known_error": "We have no test on bands as narrow as its holes', whose masses depend strongly on the functional, and whose real carriers often hop as small polarons, while in our tests the electrons' masses of 12 semiconductors were 8% off HSE06's."}, "notes": ["A carrier's mass is the harmonic mean over directions.", "The distance to the next band is the least at one k-point, among the states within 0.1 eV of the edge.", "Spin–orbit coupling on its heavy atoms can change the masses markedly.", "Coordinates of k are in the reciprocal axes of the conventional cell.", "The remaining notes are on the crystal's structure and ground state.", "The gap of a halide in r²SCAN+rVV10 is typically 25 to 35% too narrow, by our tests.", "With spin–orbit coupling a gap in r²SCAN+rVV10 is usually too narrow, so it needn't be nearer the real one than the gap without."], "structure": {"cell": {"a": 7.717, "c": 7.342}, "sites": [["K", "1a", 0, 0, 0], ["Ca", "1d", "1/3", "2/3", 0.5], ["As", "1f", "2/3", "1/3", 0.5], ["I", "6l", 0.3772, 0.022, 0.7321]], "relaxed_in": "r²SCAN+rVV10", "starting_structure": "a calculated one from the Alexandria database"}, "values": {"electron_mass_mₑ": 1.3, "electron_masses_by_direction_mₑ": {"in the ab plane": 1.8, "along c": 0.88}, "electron_density_of_states_mass_mₑ": 3.7, "effective_density_of_conduction_states_at_300_K_per_cm3": 1.8e+20, "conduction_bottom_at": "near k = (0.31, 0.31, 0.22)", "distance_to_the_next_conduction_band_eV": 0.03, "hole_mass_mₑ": 4.5, "hole_masses_by_direction_mₑ": {"in the ab plane": 5.0, "along c": 3.6}, "hole_density_of_states_mass_mₑ": 10, "effective_density_of_valence_states_at_300_K_per_cm3": 8.4e+20, "valence_top_at": "near k = (0.21, 0.21, 0.32)", "distance_to_the_next_valence_band_eV": 0.0}, "ground_state": {"method": "r²SCAN+rVV10", "program": "dft", "energy_above_hull_meV_per_atom": 53, "magnetic_order": "none"}, "run_times": {"this_property": ["r²SCAN+rVV10 single point with band energies, 3 runs (9 atoms, 3×3×3 k-mesh): from 12 s (bands at 2 k-points) to 29 s (bands at 24 k-points) on 4 vCPUs (Intel Xeon), summing to 62 s.", "r²SCAN+rVV10 single point with band energies, 4 runs (9 atoms, 3×3×3 k-mesh): from 23 s (bands at 251 k-points) to 46 s (bands at 320 k-points) on 16 vCPUs (Intel Xeon), summing to 2.5 min.", "BoltzTraP2, band interpolation and Boltzmann transport (9 atoms, 8 bands, 400 irreducible k-points): 10 s on 4 vCPUs (AMD EPYC).", "Together these used 45 vCPU-minutes."]}}